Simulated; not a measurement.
{"formula": "Na3LiZnFeO6", "space_group": "C2", "property": "effective masses", "method": {"name": "r²SCAN+U without spin–orbit coupling or phonons, as the bare bands' conductivity masses, averaged over each edge's carriers at 300 K", "program": "The DFT code and BoltzTraP2 26.3.1"}, "notes": ["A carrier's mass is the harmonic mean over directions.", "The distance to the next band is the least at one k-point, among the states within 0.1 eV of the edge.", "The masses are averaged over magnetic domains.", "The moments are held in their order, which a real crystal may have lost at 300 K. Another order, even of nearly the same energy, can halve or double a heavy mass.", "Values are capped at 50 mₑ. A heavier mass is only rough, and the interpolation's noise can make it far too light.", "These masses can depend strongly on the U, and with the same U two codes differed by a quarter in one of our tests. Real carriers in such a crystal may hop as small polarons, which are left out.", "The remaining notes are on the crystal's structure and ground state.", "In our tests on oxides, the gap in r²SCAN with a U missed measured ones by 0.5 eV on average, and was about as often too wide as too narrow.", "r²SCAN+U can choose the wrong magnetic order, or give one to a crystal that really has none."], "caution": "Some of these results are doubtful; see the notes after them.", "values": {"electron_mass_mₑ": 28, "electron_masses_by_direction_mₑ": {"along b": 19, "at 12° from the normal to the ab plane": 22, "at 12° from a": "over 50"}, "electron_density_of_states_mass_mₑ": 21, "effective_density_of_conduction_states_at_300_K_per_cm3": 2.3e+21, "distance_to_the_next_conduction_band_of_its_spin_eV": 0.93, "hole_mass_mₑ": 17, "hole_masses_by_direction_mₑ": {"at 2° from a": 9.0, "along b": 19, "at 2° from the normal to the ab plane": "over 50"}, "hole_density_of_states_mass_mₑ": 18, "effective_density_of_valence_states_at_300_K_per_cm3": 1.9e+21, "distance_to_the_next_valence_band_of_its_spin_eV": 0.06}, "structure": {"cell": {"a": 5.261, "b": 8.822, "c": 5.569, "beta": 109.76}, "sites": [["Na", "2a", 0, 0, 0], ["Na", "2a", 0, 0.3207, 0], ["Na", "2a", 0, 0.6634, 0], ["Li", "2b", 0, 0.1594, 0.5], ["Zn", "2b", 0, 0.8264, 0.5], ["Fe", "2b", 0, 0.488, 0.5], ["O", "4c", 0.2033, 0.6503, 0.7012], ["O", "4c", 0.2187, 0.3455, 0.7073], ["O", "4c", 0.2409, 0.4867, 0.3083]], "relaxed_in": "r²SCAN+U (U = 2.5 eV on Fe)", "starting_structure": "a calculated one from the Open Quantum Materials Database"}, "ground_state": {"method": "r²SCAN+U", "program": "dft", "energy_above_hull_meV_per_atom": 51, "magnetic_order": "antiferromagnetic"}, "notes_on_the_results": {"notes": ["Electrons: 18.7 mₑ along b, 22.4 at 12° from the normal to the ab plane and 110 at 12° from a, with a harmonic mean of 27.9. Their density-of-states mass, with all bands and valleys, is 20.5 mₑ. At the edge's own wavevector, the next band of its spin lies 1.14 eV higher. Among the states within 0.1 eV of the edge, that vertical distance falls to about 0.93 eV.", "Holes: 8.96 mₑ at 2° from a, 19.2 along b and 65 at 2° from the normal to the ab plane, with a harmonic mean of 16.8. Their density-of-states mass, with all bands and valleys, is 17.6 mₑ. At the edge's own wavevector, the next band of its spin lies 0.12 eV lower. Among the states within 0.1 eV of the edge, that vertical distance falls to about 0.06 eV.", "The gap of these bands, 0.42 eV, is well under HSE06's, 1.22, but HSE06 can overstate the gaps of such compounds, so either may be the nearer.", "The real crystal may be a metal, without these band edges.", "The magnetic cell is twice as large as the crystal's primitive cell. That folds the bands, so the next band can be the same one, brought from another wavevector.", "The remaining notes are on the crystal's structure and ground state.", "In its magnetic order, a distortion strains the crystal by up to 0.5% and shifts atoms by up to 0.02 Å, which is averaged out in the structure that is given."], "on_the_method": {"known_error": "We have no test on magnets or on bands as narrow as its electrons' and holes', whose masses depend strongly on the functional and the U, and whose real carriers often hop as small polarons."}}, "run_times": {"this_property": ["r²SCAN+U single point with band energies, 5 runs (24 atoms, 180 k-points, spin-polarised): from 18 s (bands at 2 k-points) to 2.1 min (bands at 320 k-points) on 16 vCPUs, summing to 7.5 min.", "BoltzTraP2, band interpolation and Boltzmann transport (24 atoms, 12 bands, 379 irreducible k-points): 5 s on 4 vCPUs (Intel Xeon).", "Together these used 2.0 vCPU-hours."]}}